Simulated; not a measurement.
{"defect": "a vacancy of O", "place": "9.1 Å from the electrode's outer plane at interface 1, in the amorphous HfO₂", "stack": "amorphous HfO₂ between TaN(001) electrodes", "series": ["A vacancy of O, in a stack of amorphous HfO₂ between TaN(001) electrodes, by its depth", "A vacancy of O in the middle of the oxide, for amorphous HfO₂ between electrodes, by the electrode"], "model": "The clean cell has 301 atoms and an area of 126 Å², with sides of 11.2 and 11.2 Å. It repeats the electrode and the oxide with no vacuum, so it's a shorted capacitor with two interfaces, whose outer planes of metal are 18.6 Å apart. The electrode is 5 atomic planes of stoichiometric rock-salt TaN(001). It has r²SCAN's lattice. The oxide has its exact formula, with no further oxygen for the electrode. So thin a glass lies partly in layers along the electrodes. The learned potential PET-MAD melted the oxide and cooled it over 19 ps to its bulk's density, with springs that kept the electrode whole and the layers from mixing. r²SCAN took the lowest of 3 such stacks, moved oxygen between its faces and its middle to let out a frozen charge, tried 28 local disturbances on it (none of the last round lowered it by over 0.06 eV), and relaxed its atoms and period. It is one model, and a real interface has many structures. A barrier comes from a straight line through the oxide's inner potentials, extended towards the metal, though in a glass they can bend. ", "method": "Plane-wave PAW DFT, with waves that fade out about a cutoff of 510 eV and end at 561, a shifted 2×2×1 k-mesh and 0.2 eV of Gaussian smearing, extrapolated to none. The meta-GGA r²SCAN and the screened hybrid HSE06 each relaxed all the atoms, and the meta-GGA LAK is a single point on r²SCAN's structures. Each functional's last run had a search for lower electronic states, and a free spin unless a note says otherwise. A hybrid gives the oxide the widest gap of these, and is the least suited to the metal. The learned potential PET-MAD relaxed 11 starts at this site. r²SCAN relaxed 2 of the resulting forms and the unrelaxed site, and then the lowest with its ions moved as for a higher and a lower charge. HSE06 began from r²SCAN's lowest, from any near rival of another charge, from the unrelaxed site, and with those moves if a level lay near the Fermi level. Before r²SCAN's lowest form was chosen, another learned potential relaxed 64 distortions of the best so far, and r²SCAN relaxed 2 of the new forms that it gave. The lattice is the clean stack's. Every formation energy includes r²SCAN's step to a 4×4×1 mesh, which is +0.00 eV. The oxide's band edges are its bulk's in the same functional, lined up by the potential at its inner atoms. A glass's lie in the tails of its bands. The cell is neutral, so any charge on the defect comes from the electrodes, whose Fermi level sets it. Every value is for this cell's 8.0 × 10¹³ defects per cm², with no correction to a lone defect. Inside the oxide that density favours smaller charges, lowers a positive defect's levels and raises a negative one's. No value has vibrations or temperature.", "known_errors": "Against 10 measured barriers for electrons, in stacks with stoichiometric interfaces, HSE06 was 1.34 eV off on average (42% of their size), mostly too low. That failed our check, as it did no better between like cases than predicting no change. Against 8 measured barriers for electrons, in stacks with oxidised interfaces, HSE06 was 0.80 eV off on average (25% of their size), mostly too low. That failed our check, as it did no better between like cases than predicting no change. A defect's shift of the barrier had the measured sign in 9 of 9 cases in HSE06, as a median over sites, though 7 of those medians were under 0.1 eV. No formation energy or size of a shift was checked. Where this model's barriers differ from a real gate's, a defect inside the oxide can take another charge there, and its energy differs by about its charge times that. In r²SCAN, doubling the cell's area (at one k-point) lowered the formation energies of charged defects inside the oxide by 0.07 to 0.21 eV in HfO₂ (four cases, averaging 3.5% of their mean size) and by 0.4 to 0.5 eV in SiO₂ (three, 23%). It moved two in amorphous Al₂O₃ by −0.1 and +0.7 eV, the second of which had rebuilt the small cell's glass, and two at an interface by up to 0.06 eV. A harder search, from other random starts, agreed within 0.02 eV in 22 of 23 sampled cases, and lowered one O vacancy in a glass by 1.4 eV (23%). Both used only PET-MAD. Further starts from another learned potential lowered 5 of 50 cases by over 0.1 eV, by a median of 0.4 eV (19%) and up to 4.8, and the method says whether this case had those. No search annealed, so a lower form can still be missed, above all in a glass.", "conventions": "A formation energy exchanges atoms with O₂ molecules. Edges and peaks count from the Fermi level, and the near atoms' places from the defect, with z rising through the oxide from interface 1 to 2. The barrier runs from the Fermi level to the oxide's conduction edge, and HSE06's is for its own relaxed stack. The bands' shift fades towards a far electrode because the two are shorted. A peak is one in the density of Kohn–Sham states on the oxide's atoms near the defect, between −5 and +2.8 eV, and isn't a charge transition level. An orbital of both spins that lay wholly on those atoms would count as two states. The defect's charge state counts from the clean site, and is inferred from the count of electrons, the spin and the electrode's gain of Bader electrons, where those agree. Other charge states are given if they were found within 0.7 eV in r²SCAN, or 0.35 in HSE06. The electrode's gain is a tenth to four fifths of the charge, since the oxide's polarisation offsets part of it, and its outer layer can take part. The energy of moving this site's O atom elsewhere is the vacancy's formation energy plus that of the O in its new place, in a separate cell with r²SCAN's structure, so the two don't interact. A negative scavenging energy means that the electrode's interior would take it. An O that is added at the interface often takes another's site and pushes that one along it or into the oxide, so its energy depends on this model's structure.", "the_site_in_the_clean_stack_in_r²SCAN": [{"atom": "O144", "bonds_angstrom": ["Hf 2.06", "Hf 2.07", "Hf 2.23", "Hf 2.28"], "bader_charge": -1.36}], "formation_energy_eV": {"HSE06": 6.1, "LAK": 6.12, "r²SCAN": 6.32}, "inferred_charge_state": {"HSE06": "0", "LAK": "0", "r²SCAN": "0"}, "scavenging_energies_eV": {"between the electrode's inner atoms": {"HSE06": 5.57, "LAK": 5.01, "r²SCAN": 5.29}, "in a vacancy of N that the electrode already has": {"HSE06": 4.57, "LAK": 4.72, "r²SCAN": 4.4}}, "moving_its_O_to_the_nearer_interface_eV": {"HSE06": 1.06, "r²SCAN": 1.02}, "agreement_of_the_functionals": {"formation_energy": "the same sign in all, with a spread of 0.22 eV, or 4% of its mean size"}, "relaxed_structure": {"HSE06": {"bonds_angstrom": {"Hf185": {"O258": 2.02, "O238": 2.1, "O134": 2.1, "O252": 2.13, "O228": 2.14, "O229": 2.24, "Hf297": 3.33}, "Hf297": {"O177": 2.01, "O198": 2.01, "O141": 2.05, "O226": 2.11, "O223": 2.15, "Hf185": 3.33}, "Hf166": {"O156": 2.11, "O209": 2.18, "O148": 2.19, "O191": 2.19, "O286": 2.26, "O226": 2.26, "O228": 2.28, "O229": 2.53}, "Hf301": {"O209": 2.0, "O215": 2.08, "O135": 2.09, "O252": 2.1, "O169": 2.33, "O229": 2.38}}, "distances_across_the_vacancy_angstrom": {"Hf185–Hf166": {"now": 3.15, "clean": 3.23}, "Hf185–Hf301": {"now": 3.34, "clean": 3.36}, "Hf297–Hf166": {"now": 3.3, "clean": 3.37}, "Hf166–Hf301": {"now": 3.44, "clean": 3.5}, "Hf185–Hf297": {"now": 3.33, "clean": 3.51}, "Hf297–Hf301": {"now": 3.76, "clean": 3.97}}, "largest_move_of_a_host_atom_angstrom": {"within 5 Å": 0.27, "beyond": 0.09}, "near_atoms_angstrom": {"Hf297": [0.39, 0.78, 1.72], "Hf185": [1.25, 0.57, -1.49], "Hf166": [-1.76, 1.11, -0.75], "Hf301": [-0.51, -2.09, -0.53], "O209": [-2.14, -0.98, -0.24], "O229": [-0.54, -0.49, -2.29], "O226": [-0.41, 2.35, 0.57], "O252": [1.34, -1.56, -1.38], "O141": [0.69, -1.22, 2.08], "O228": [-0.15, 2.09, -2.02], "O177": [2.39, 0.8, 1.51], "O198": [-1.19, 0.03, 2.72], "O238": [1.95, 2.32, -0.57], "O286": [-2.69, 1.54, 1.26], "O134": [3.3, 0.23, -1.18], "O169": [1.24, -3.26, 0.47], "O258": [1.73, 0.17, -3.42], "O215": [-1.35, -3.62, 0.61], "O135": [-0.55, -3.15, -2.33], "O156": [-3.83, 0.67, -0.79], "O148": [-2.58, 1.38, -2.76], "O223": [1.04, 1.32, 3.7], "O191": [-2.54, 3.15, -0.79]}}, "r²SCAN": {"bonds_angstrom": {"Hf185": {"O258": 2.02, "O238": 2.09, "O134": 2.11, "O252": 2.12, "O228": 2.13, "O229": 2.24, "Hf297": 3.3}, "Hf297": {"O177": 2.01, "O198": 2.02, "O141": 2.06, "O226": 2.1, "O223": 2.14, "Hf185": 3.3}, "Hf166": {"O156": 2.11, "O191": 2.19, "O209": 2.2, "O148": 2.21, "O226": 2.26, "O286": 2.27, "O228": 2.27, "O229": 2.47}, "Hf301": {"O209": 2.0, "O215": 2.08, "O252": 2.1, "O135": 2.1, "O169": 2.34, "O229": 2.38}}, "distances_across_the_vacancy_angstrom": {"Hf185–Hf166": {"now": 3.13, "clean": 3.22}, "Hf185–Hf301": {"now": 3.33, "clean": 3.36}, "Hf297–Hf166": {"now": 3.28, "clean": 3.36}, "Hf185–Hf297": {"now": 3.3, "clean": 3.49}, "Hf166–Hf301": {"now": 3.43, "clean": 3.5}, "Hf297–Hf301": {"now": 3.72, "clean": 3.98}}, "largest_move_of_a_host_atom_angstrom": {"within 5 Å": 0.35, "beyond": 0.09}}}, "other_minima_without_the_electronic_search": {"r²SCAN": [{"eV_higher": 0.04}]}, "electrons": {"HSE06": {"oxide_edges_nearest_the_defect_in_the_clean_stack_eV": {"valence": -4.35}, "those_edges_as_the_layer_of_defects_shifts_them_eV": {"valence": -4.35, "conduction": 1.21}, "peaks_that_it_adds_in_that_gap": [{"eV": -1.55, "state": "filled", "states_on_the_near_atoms": 1.7, "mostly_on": ["Hf185", "Hf297", "Hf166", "Hf301"]}], "bader_electrons_gained_by_the_electrode": -0.01, "bader_charges": {"Hf185": 2.06, "Hf297": 2.45, "Hf166": 2.55, "Hf301": 2.65}, "their_changes_from_the_clean_stack": {"Hf185": -0.66, "Hf297": -0.31, "Hf166": -0.2, "Hf301": -0.11}, "spin_on_the_near_atoms_muB": 0.0, "shift_of_the_oxide's_bands_eV_by_distance_from_that_interface": {"4 Å": 0.0, "6 Å": 0.01, "10 Å": 0.0, "12 Å": 0.0, "15 Å": 0.01}}, "LAK": {"oxide_edges_nearest_the_defect_in_the_clean_stack_eV": {"valence": -3.73}, "those_edges_as_the_layer_of_defects_shifts_them_eV": {"valence": -3.74, "conduction": 0.84}, "peaks_that_it_adds_in_that_gap": [{"eV": -1.39, "state": "filled", "states_on_the_near_atoms": 1.7, "mostly_on": ["Hf185", "Hf297", "Hf166"]}], "bader_electrons_gained_by_the_electrode": -0.03, "bader_charges": {"Hf185": 2.02, "Hf297": 2.46, "Hf166": 2.56, "Hf301": 2.66}, "their_changes_from_the_clean_stack": {"Hf185": -0.7, "Hf297": -0.3, "Hf166": -0.2, "Hf301": -0.1}, "spin_on_the_near_atoms_muB": 0.0, "shift_of_the_oxide's_bands_eV_by_distance_from_that_interface": {"4 Å": -0.01, "6 Å": 0.0, "10 Å": -0.01, "12 Å": -0.02, "15 Å": -0.01}}, "r²SCAN": {"oxide_edges_nearest_the_defect_in_the_clean_stack_eV": {"valence": -3.59}, "those_edges_as_the_layer_of_defects_shifts_them_eV": {"valence": -3.6, "conduction": 0.84}, "peaks_that_it_adds_in_that_gap": [{"eV": -1.22, "state": "filled", "states_on_the_near_atoms": 1.7, "mostly_on": ["Hf185", "Hf297", "Hf166"]}], "bader_electrons_gained_by_the_electrode": -0.02, "bader_charges": {"Hf185": 2.05, "Hf297": 2.4, "Hf166": 2.49, "Hf301": 2.6}, "their_changes_from_the_clean_stack": {"Hf185": -0.62, "Hf297": -0.31, "Hf166": -0.22, "Hf301": -0.11}, "spin_on_the_near_atoms_muB": 0.0, "shift_of_the_oxide's_bands_eV_by_distance_from_that_interface": {"4 Å": 0.0, "6 Å": 0.0, "10 Å": -0.01, "12 Å": -0.02, "15 Å": -0.01}}}, "run_times": ["search of the defect's forms with the learned potential PET-MAD, 5 runs (300 to 302 atoms): 211 to 529 s each on 16 vCPUs (AMD EPYC, Intel Xeon).", "relaxation with r²SCAN, 26 runs (300 to 302 atoms): 140 to 1,845 s each on 32 vCPUs (AMD EPYC, Intel Xeon).", "single point with r²SCAN, 12 runs (300 to 302 atoms): 437 to 2,897 s each on 32 vCPUs (AMD EPYC, Intel Xeon).", "relaxations with a learned potential, and not DFT, 5 runs (300 to 302 atoms): 8 to 15 s each on one shared H100.", "single point with HSE06, 5 runs (300 to 302 atoms): 286 to 391 s each on one H200.", "relaxation with HSE06, 4 runs (300 to 301 atoms): 71 to 157 s each on one H100.", "single point with HSE06, 2 runs (300 to 302 atoms): 314 to 387 s each on one H100.", "single point with LAK, 6 runs (300 to 302 atoms): 1,322 to 4,420 s each on 32 vCPUs (AMD EPYC).", "survey of an interstitial's places with the learned potential PET-MAD, 2 runs (302 atoms): 154 to 174 s each on 16 vCPUs (AMD EPYC, Intel Xeon).", "single point with PBEsol, 5 runs (300 to 302 atoms): 747 to 2,204 s each on 32 vCPUs (AMD EPYC, Intel Xeon)."]}